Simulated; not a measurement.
{"formula": "InGaSeS", "space_group": "P3m1", "property": "band gap under pressure", "method": {"name": "r²SCAN+rVV10, from cells of slightly less and more volume with the shape and atoms relaxed, at 0 K", "program": "dft", "known_error": "In our tests of r²SCAN on nine mostly stiff crystals without moments, the gap's dE/d ln V was on average 1.0 eV from the measured one and its dE/dP 7 meV per GPa, though a soft crystal's error per GPa can be many times that."}, "notes": ["Its molecules, chains or layers are only weakly bound to one another, so the modulus, and any slope per GPa, is rough."], "caution": "The crystal's structure or ground state is in some doubt; see the notes after the results.", "values": {"gap_slope_with_pressure_meV_per_GPa": -99.7, "gap_slope_with_log_volume_eV": 2.54, "least_direct_gap_slope_with_log_volume_eV": 2.54, "hydrostatic_bulk_modulus_GPa": 25.5}, "structure": {"cell": {"a": 3.798, "c": 8.113}, "sites": [["In", "1a", 0, 0, 0], ["Ga", "1a", 0, 0, 0.322], ["Se", "1b", "1/3", "2/3", 0.8289], ["S", "1c", "2/3", "1/3", 0.4424]], "relaxed_in": "r²SCAN+rVV10", "starting_structure": "a calculated one from the Alexandria database"}, "ground_state": {"method": "r²SCAN+rVV10", "program": "dft", "energy_above_hull_meV_per_atom": 78, "band_gap_eV": 0.96, "magnetic_order": "none"}, "notes_on_the_results": {"notes": ["With 2% less and more volume (steps of 0.02 in ln V), and the shape and atoms relaxed, the pressure changes by +0.57 and −0.45 GPa, which is a bulk modulus of 25.5 GPa. Each 1% of volume changes a by 0.15% and c by 0.71%.", "The r²SCAN+rVV10 gap changes by −52 meV when squeezed and by +49 meV when stretched, so dE/d ln V is 2.54 eV and dE/dP is −99.7 meV per GPa.", "The gap stays direct, so the least direct gap has nearly the same slope.", "The remaining notes are on the crystal's structure and ground state.", "At its size, the gap in r²SCAN+rVV10 is typically 20 to 40% too narrow, by our tests, and can be under half the real one."]}, "run_times": {"this_property": ["r²SCAN+rVV10 relaxation in a fixed cell, 7 runs (4 atoms, 450 k-points): from 7 s (1 step) to 16 s (6 steps) on 4 vCPUs (AMD EPYC), summing to 76 s.", "r²SCAN+rVV10 single point with band energies, 3 runs (4 atoms, bands at 51 k-points): from 5 s (108 k-points) to 6 s (243 k-points) on 4 vCPUs (AMD EPYC), summing to 17 s.", "Together these used 6.2 vCPU-minutes."]}}